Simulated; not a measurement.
{"formula": "Ba2(O2)F2", "space_group": "P2_1/c", "property": "relaxed structure and formation energy", "method": {"name": "r²SCAN", "program": "dft", "known_error": "On oxides and halides in our tests, it missed measured formation enthalpies by 0.07 eV per atom and volumes by 1% on average. Its competing phases and elements may have used any of our builds. Put on one zero, their energies agreed within 0.13 meV per atom in nine of ten, but about one magnetic run in fifty ended in another state."}, "notes": ["A learned potential took the relaxation's first steps, and DFT finished it. No distortion of lower symmetry was looked for, except any that an order of spins or orbitals brings, so the crystal may be unstable against one.", "The hull is built from a list of measured and predicted phases of these elements, in the same method. Most of those were relaxed by a learned potential and then loosely by DFT, which in a few left the potential's cell as it was.", "The formation energy is relative to bcc Ba, O₂ molecules and F₂ molecules.", "The gap in r²SCAN is typically 20 to 30% too narrow, by our tests."], "structure": {"cell": {"a": 6.522, "b": 5.544, "c": 6.313, "beta": 98.67}, "sites": [["Ba", "4e", 0.248, 0.0101, 0.2773], ["O", "4e", 0.4624, 0.1193, 0.9569], ["F", "4e", 0.0137, 0.747, 0.9984]], "relaxed_in": "r²SCAN", "before_relaxation": {"source": "a calculated one from the Alexandria database", "space_group": "P2_1/c", "cell": {"a": 6.613, "b": 5.614, "c": 6.443, "beta": 98.33}, "sites": [["Ba", "4e", 0.247, 0.0113, 0.2738], ["O", "4e", 0.4698, 0.1247, 0.9637], ["F", "4e", 0.014, 0.7467, 0.9981]]}}, "values": {"formation_energy_eV_per_atom": -3.041, "energy_above_hull_meV_per_atom": 94, "cohesive_energy_eV_per_atom": 4.96, "band_gap_eV": 3.84, "gap_is_direct": false, "least_direct_gap_eV": 3.9, "density_g_per_cm3": 5.07, "volume_Å3_per_atom": 18.8, "magnetic_order": "none", "dimensions_of_bonding": 3, "is_polar": false, "nearest_neighbours_Å": {"O–O": 1.49, "Ba–F": 2.6}, "neighbours": {"Ba": "4 F at 2.60 to 2.72 Å and 4 O (3 at 2.64 to 2.70 and 1 at 3.18 Å)", "O": "1 O at 1.49 Å and 4 Ba (3 at 2.64 to 2.70 and 1 at 3.18 Å)", "F": "4 Ba at 2.60 to 2.72 Å"}, "shortest_distances_of_other_pairs_Å": {"Ba–Ba": 3.99}, "lowest_mixture_of_other_formulas": [{"formula": "BaF2", "space_group": "Fm-3m", "share_of_atoms": 0.5, "formation_energy_eV_per_atom": -4.183, "structure_is_from": "the Materials Project"}, {"formula": "BaO2", "space_group": "I4/mmm", "share_of_atoms": 0.5, "formation_energy_eV_per_atom": -2.087, "structure_is_from": "the Materials Project"}], "energy_above_that_mixture_meV_per_atom": 94}, "notes_on_the_results": {"notes": ["Through its 4 O and 4 F, Ba shares edges with 12 Ba.", "Another structure of this formula, one from OQMD in space group C2/m, lies 76 meV per atom below the crystal. That structure has a formation energy of −3.117 eV per atom and 18.0 Å³ per atom, and is listed with 6 atoms in its primitive cell. On its own mesh of k-points, that structure's gap is 3.9 eV in r²SCAN.", "No moments survive from a start with parallel spins.", "The band gap is indirect, from Γ to a point near k = (0, 0.24, 0). At their nearest, the two edges' k-points lie 0.27 Å⁻¹ apart. The least direct gap lies at a point near k = (0, 0.19, 0). Here k is in the reciprocal axes of the conventional cell."]}, "run_times": {"relaxation_and_ground_state": ["The learned potential PET-MAD, first guess at the structure, which DFT may not use (12 atoms): 11 s on 4 vCPUs (Intel Xeon).", "r²SCAN single point, 2 runs (12 atoms): 6 s (36 k-points, spin-polarised) and 8 s (168 k-points) on 4 vCPUs (AMD EPYC).", "r²SCAN relaxation (12 atoms, 36 k-points, 6 steps): 7 s on 4 vCPUs (AMD EPYC).", "r²SCAN single point with band energies (12 atoms, 40 k-points, bands at 95 k-points): 4 s on 16 vCPUs (AMD EPYC).", "r²SCAN single point with band energies (12 atoms, 40 k-points, bands at 14 k-points): 5 s on 4 vCPUs (AMD EPYC).", "Together these used 3.5 vCPU-minutes."]}}